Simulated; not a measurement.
{"formula": "BaGeOF4", "space_group": "Pbcm", "property": "point defect", "of": {"defect": "Cl on O's site"}, "method": {"name": "HSE06 supercell at one k-point, with the atoms held where r²SCAN left them after a search in PBEsol, and corrected for its size", "program": "VASP 6.6.1, with our DFT code for the band gap and the permittivities, and pydefect 0.10.1 for the correction"}, "notes": ["Charges from +1 to −1 were calculated, in a supercell of 112 atoms whose images lie 10.7 Å apart. There, at one mean-value k-point, away from Γ, VASP relaxed ten defect structures with PBEsol, and then, with r²SCAN, the best at each charge that the defect held. A relaxation stops, often at its first step in the second functional, once it is predicted to gain under 4 meV more in the first or 8 meV in the second, and that gain is counted. One that runs out of steps may have up to 50 meV left. The size correction (after Kumagai and Oba) uses a static permittivity of 8.7 to 11.4 by axis.", "Only the nearest neighbours are listed, so longer bonds may be left out.", "The remaining notes are on the crystal's structure and ground state.", "The gap of a halide in r²SCAN is typically 25 to 35% too narrow, by our tests."], "caution": "Some of these results are doubtful; see the notes after them.", "structure": {"cell": {"a": 5.304, "b": 13.34, "c": 5.34}, "sites": [["Ba", "4d", 0.2362, 0.1008, 0.25], ["Ge", "4d", 0.1994, 0.8234, 0.25], ["O", "4c", 0.941, 0.25, 0], ["F", "4d", 0.0809, 0.4093, 0.25], ["F", "4d", 0.4902, 0.2689, 0.25], ["F", "8e", 0.321, 0.5837, 0.517]], "relaxed_in": "r²SCAN", "starting_structure": "a guess, made by putting other elements into another crystal's structure, and relaxing or resizing it with learned potentials"}, "values": {"host_band_gap_eV": 6.28, "stable_charges": [1, -1], "transition_levels": [{"charges": "+1/-1", "above_valence_band_eV": 4.71, "below_conduction_band_eV": 1.57}]}, "ground_state": {"method": "r²SCAN", "program": "our DFT code", "energy_above_hull_meV_per_atom": 0, "magnetic_order": "none"}, "notes_on_the_results": {"notes": ["VASP then ran HSE06 on three of the defect's structures and on the perfect cell, with the atoms held. Those are the states that were stable in r²SCAN or might become so, and the hybrid hasn't tested any other charge. The valence-band top is the perfect cell's highest level, moved by r²SCAN's step from its k-point to the true top, and the gap of 6.3 eV is HSE06's by our DFT code.", "As the Fermi level rises through the gap, the defect's charge goes from +1 to −1. (+1/−1) lies 4.71 eV above the valence-band top and 1.57 eV below the conduction-band bottom. It takes more than one electron at once (negative U), and there the charge 0 lies 0.43 eV higher.", "Counting from the valence-band top, the study from r²SCAN's energies, in the same gap, has (+1/−1) at 4.69 eV.", "At a charge of +1, it has 2 Ge at 2.30 Å, 2 O at 2.78 Å, 2 F at 2.79 Å and 2 Ba at 3.02 Å, where O had 2 Ge at 1.81 Å, 2 F at 2.62 Å, 2 O at 2.67 Å and 2 Ba at 2.86 Å, and lies 0.3 Å off the site. At a charge of −1, it has 2 Ge at 2.19 to 2.76 Å, 1 F at 2.66 Å and 2 Ba at 2.82 to 3.02 Å, where O had 2 Ge at 1.81 Å and 2 Ba at 2.86 Å, and lies 0.9 Å off the site, and 3 F atoms have moved 0.6 to 0.7 Å away from the defect's site.", "HSE06 often makes so wide a gap too narrow, by a few tenths of an eV or, in the widest, by over 2 eV, so levels may lie further from one edge or both than is given, and one just inside the true gap may be missed."], "on_the_method": {"known_error": "Twenty donors' levels were 0.13 eV from measured ones on average, but the eight deeper than 0.1 eV were 0.3 off and the worst 1.2."}}, "run_times": {"this_property": ["Our DFT code, r²SCAN single point (28 atoms, 36 k-points): 16 s on 4 vCPUs (AMD EPYC).", "Our DFT code, HSE06 single point with band energies (28 atoms, 18 k-points, bands at 2 k-points): 96 s on 16 vCPUs (Intel Xeon).", "Our DFT code, r²SCAN single point with band energies (28 atoms, 64 k-points, bands at 4 k-points): 31 s on 4 vCPUs (AMD EPYC).", "Our DFT code, r²SCAN DFPT Γ-point phonons, permittivity and Born charges with their ground state (28 atoms, 36 k-points, further k-points of its own for the field's response): 82 s on 16 vCPUs (Intel Xeon).", "pydefect, finite-size charge corrections, 11 runs: 2 to 3 s each on 4 vCPUs, summing to 27 s.", "Its runs, timed or not, include those on the perfect crystal, and the semilocal search for the defect's structures."]}}